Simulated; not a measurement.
{"formula": "TlSrI3", "space_group": "Cmcm", "property": "orbital make-up of the electronic states", "method": {"name": "r²SCAN+rVV10, with Löwdin's projections of the states", "program": "our DFT code", "known_error": "In our tests on 61 crystals, our DFT code and VASP agreed within 0.05 eV on a centre and 1 point on a share nine times in ten, but another choice of orbitals often changes a share by 10 to 60% of itself, and typically moves a centre by 0.1 eV, or by 0.3 for an early metal's d and 0.7 for a metal's p."}, "notes": ["Our DFT code projects the states on free atoms' orbitals, made orthogonal by Löwdin's method, and our own script averages over energy, so counts and shares are approximate.", "A shell's centre is the mean energy of the middle 80% of its filled states, over all its element's atoms, and its marks are the means around their 10% and 90% points. Its count includes its share of the bonds, so a formally empty shell has one too.", "Energies are from the valence-band top, and states are counted down to −17 eV. A shell may have gaps between its marks, so its centre is a mean and needn't be a level. Weight in a distant band can pull a mark far out, and the centre too.", "The shares of the highest filled and the lowest empty state are means over any states that are degenerate with them. Those within 0.3 eV can differ, since a flatter band nearby can outweigh that state.", "The rest of the states lies in shells that aren't named, such as most elements' outer s, or in no orbital, as between the atoms. Most metals' empty p shells aren't projected on, so their neighbours' counts and shares take in part of that weight.", "The empty d shell of Sr is projected on for the shares, and not for the counts.", "The d shell of Sr is wide enough to take in part of the neighbours' states, so its weight in the filled states can be too high.", "These states are calculated without spin–orbit coupling, which would split I 5p and Tl 6p.", "The remaining notes are on the crystal's structure and ground state.", "Without spin–orbit coupling, the gap in r²SCAN+rVV10 of a halide of Tl or Pb is typically about 10% too narrow.", "With spin–orbit coupling a gap in r²SCAN+rVV10 is usually too narrow, so it needn't be nearer the real one than the gap without."], "caution": "The crystal's structure or ground state is in some doubt; see the notes after the results.", "structure": {"cell": {"a": 4.698, "b": 15.104, "c": 11.87}, "sites": [["Tl", "4c", 0, 0.2494, 0.25], ["Sr", "4a", 0, 0, 0], ["I", "4c", 0, 0.9158, 0.25], ["I", "8f", 0, 0.3569, 0.5603]], "relaxed_in": "r²SCAN+rVV10", "starting_structure": "a calculated one, made by putting other elements into a structure from the Materials Project or the Crystallography Open Database and relaxing it with the learned potential PET-OMat"}, "values": {"filled_shells": {"Tl 6s": {"electrons_per_atom": 2.0, "centre_eV": -3.69, "lower_mark_eV": -4.4, "upper_mark_eV": -0.4}, "Tl 6p": {"electrons_per_atom": 0.9, "centre_eV": null, "lower_mark_eV": null, "upper_mark_eV": -0.9}, "I 5p": {"electrons_per_atom": 5.6, "centre_eV": -1.12, "lower_mark_eV": -2.2, "upper_mark_eV": -0.3}}, "shares_within_0.3_eV_of_the_valence_band_top_percent": {"I 5p": 86, "Tl 6s": 10, "Sr 4d": 2, "Tl 6p": 1, "the rest": 1}, "shares_within_0.3_eV_of_the_conduction_band_bottom_percent": {"Tl 6p": 52, "Sr 4d": 24, "I 5p": 5, "the rest": 17}, "shares_of_the_highest_filled_state_percent": {"I 5p": 86, "Tl 6s": 12, "Sr 4d": 1, "Tl 6p": 1, "the rest": 1}, "shares_of_the_lowest_empty_state_percent": {"Tl 6p": 50, "Sr 4d": 24, "I 5p": 3, "the rest": 22}}, "ground_state": {"method": "r²SCAN+rVV10", "program": "our DFT code", "energy_above_hull_meV_per_atom": 11, "magnetic_order": "none"}, "notes_on_the_results": {"notes": ["Part of Tl 6p lies far down, among the s bands, which pull its lower mark down to −11.3 eV, and can pull its centre too, which comes out at −3.17 eV, so neither is given as a value.", "The remaining notes are on the crystal's structure and ground state.", "Learned potentials relaxed some other structures of this formula and put them higher, and DFT didn't calculate them, so one may still be lower."]}, "run_times": {"this_property": ["Our DFT code, r²SCAN+rVV10 single point with density of states, 2 runs (10 atoms, 108 k-points, 845-point k-mesh for the density of states): 29 to 76 s each on 16 vCPUs.", "Of these, the runs added for the analysis of the shells (methods run: r²SCAN+rVV10) used 20 vCPU-minutes.", "Of these, the runs added for the analysis of the band edges (methods run: r²SCAN+rVV10) used 7.7 vCPU-minutes.", "A calculation may also rest on runs that weren't added for it."]}}